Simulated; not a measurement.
{"step": "CHOH* → CH* + OH*", "face": "NiAl(110)", "about": "Part of a network of reactions for the thermal atomic layer deposition of NiAl on itself. The slab was cut from the crystal at rev-vdW-DF2's lattice (a = 2.881 Å), and is 6.2 Å thick, with its lowest 50% of atoms held and Al and Ni outermost. In rev-vdW-DF2 it had the lowest surface energy of 8 endings of 5 low-index faces that aren't polar, each in its smallest cell, at chemical potentials midway between those of the film's equilibria with its two neighbouring solids. In rev-vdW-DF2's tests of this slab with Cl, CO and an adatom, a finer k-mesh than the energies' moved an energy of adsorption by up to 0.02 eV (1.2%), a wider cell (where the site was the same) by 0.01 eV (1.1%), and more held layers by 0.04 eV (2.9%), where the percentages are of those energies' mean size.", "method": "Plane-wave PAW DFT in our DFT code. rev-vdW-DF2 made the structures and vibrations, from starts that learned potentials proposed, and r²SCAN+rVV10, optB88-vdW and RPBE are single points on those structures. optB88-vdW is close kin to rev-vdW-DF2, so their agreement shows little, and RPBE has no dispersion, so it binds large fragments too weakly. A star marks what is adsorbed. Each fragment is alone in its cell on a clean face, where a film that grows is crowded and rough. Energies are electronic, with no zero-point energy unless they say so. The slab is Al32Ni32, with its lowest 32 atoms held, in a cell of 0.94 nm² by 22.5 Å, with a dipole correction. Its k-mesh is 2×2 shifted for structures and 3×3 for energies, which are extrapolated from a Gaussian smearing of 0.2 eV. Each energy had a search for lower electronic states. rev-vdW-DF2's also tested for a magnet, and the other methods have spin only where it found one. Wavenumbers are with the slab held still, so by the reduced mass the stretch of a bond to one of its atoms is too low, by up to about half where that atom is much the lighter. Reactants and products are each at their lowest found, and apart, from runs that aren't among those timed here. Atoms count as bonded within 1.22 times the sum of their covalent radii plus 0.1 Å, and hollows of different stacking aren't told apart.", "search": "The learned potential PET-MAD began 18 scans and 40 guesses with the bonds half made, and refined the lowest, which it also tried at 24 other places. Another learned potential climbed from 32 copies of the lowest tops. DFT tried 2 of the lowest paths, and a lower one may exist. Moves between sites and conformers are taken to be faster than the step. One calculator jumped between all these structures, which is the likely cause of any warning on its trajectory's energy.", "known_errors": ["Against 15 barriers of small molecules on Ru, Rh, Ir and NiAl, derived from measurements (three are those of functionals that match molecular beams, one of them RPBE), the mean absolute error was 0.41 eV (46% of the mean size) in rev-vdW-DF2, 0.50 (55%) in r²SCAN+rVV10, 0.35 (39%) in optB88-vdW and 0.16 (18%) in RPBE. On average rev-vdW-DF2 put the 7 from the gas 0.56 eV (77%) too low, the 5 splittings on the surface 0.29 eV (31%) too low and the 3 recombinations 0.28 eV (22%) too high. In rev-vdW-DF2, 29 differences between them of over 0.2 eV (0.87 on average) were 58% off, and 86% had the right sign. So rev-vdW-DF2 missed our pass mark (0.2 eV and 25%, with differences under 50% off and 85% right in sign). RPBE met it. Trends between faces are barely tested. No measured case had a halogen, a precursor or a large ligand, or was on Mo or a silicide.", "A random 162 steps were searched again on PET-MAD alone, about three times as hard and from another seed. In rev-vdW-DF2 its top was over 0.1 eV lower (about 14% of a typical barrier) in 24, and that much higher in 11. Only 10 of the lower ones were converged saddles that lead to the products, and those were at most 0.5 eV lower.", "As a test of the program alone, VASP made r²SCAN+rVV10 single points on the same structures for 1099 steps of smaller fragments without spin. Its barriers differed from our DFT code's by a mean 0.004 eV (0.6% of their mean size), and by at most 0.03."], "outcome": "The top is a saddle that was converged on DFT's forces, with a negative curvature along its mode. DFT relaxations from its two sides gave the structures before and after it. Those could stop at 0.05 eV/Å, so either may be a shelf and no true minimum.", "top_above_the_reactants_eV": {"rev-vdW-DF2": 0.25, "r²SCAN+rVV10": 0.22, "optB88-vdW": 0.29, "RPBE": 0.2, "range": "0.09 eV, 37% of their mean size (0.07 eV without RPBE)"}, "reaction_energy_eV": {"rev-vdW-DF2": -1.21, "r²SCAN+rVV10": -1.3, "optB88-vdW": -1.23, "RPBE": -1.13, "range": "0.17 eV, 14% of their mean size (0.09 eV without RPBE)", "signs": "agree"}, "rates": {"about": "By transition-state theory, at kT/h over the highest in free energy of the top and the two sides, with no tunnelling, diffusion or count of equivalent paths. Where two fragments meet, a constant is per site, and is to be multiplied by both coverages. The adsorbate's atoms vibrate harmonically on a rigid slab, with imaginary modes and those under 50 cm⁻¹ raised to that, which understates the entropy of what is loosely bound.", "°C": [200, 300, 400], "forward": {"rev-vdW-DF2_zero_point_change_to_the_top_eV": -0.06, "rev-vdW-DF2_prefactor_over_the_top_at_300_°C_per_s": "1.2e+13", "log10_rate_constant_per_s": {"rev-vdW-DF2": [11.1, 11.5, 11.8], "r²SCAN+rVV10": [11.4, 11.7, 12.0], "optB88-vdW": [10.6, 11.1, 11.5], "RPBE": [11.6, 11.9, 12.1], "range": [1.0, 0.8, 0.6], "range_without_RPBE": [0.8, 0.6, 0.5]}}, "backward": {"rev-vdW-DF2_zero_point_change_to_the_top_eV": 0.02, "rev-vdW-DF2_prefactor_over_the_top_at_300_°C_per_s": "4.2e+12", "log10_rate_constant_per_s": {"rev-vdW-DF2": [-3.1, -0.3, 1.6], "r²SCAN+rVV10": [-3.8, -0.9, 1.1], "optB88-vdW": [-3.7, -0.8, 1.2], "RPBE": [-1.7, 0.8, 2.6], "range": [2.1, 1.7, 1.5], "range_without_RPBE": [0.7, 0.6, 0.5]}}}, "in_rev-vdW-DF2": {"apart": {"CHOH*": "C to 2 Al and 1 Ni; O to 1 Al", "CH*": "C to 2 Al and 2 Ni", "OH*": "O to 2 Al"}, "along_the_path": {"before": {"eV_against_the_top_on_the_structures_mesh": -0.11, "parting_C1–O3_Å": 1.54, "bonded": "C to 1 Al and 2 Ni; O to 1 Al"}, "top": {"eV_against_the_top_on_the_structures_mesh": 0.0, "parting_C1–O3_Å": 1.89, "bonded": "C to 1 Al and 2 Ni; O to 1 Al"}, "after": {"eV_against_the_top_on_the_structures_mesh": -1.29, "parting_C1–O3_Å": 3.16, "bonded": "C to 2 Al and 2 Ni; O to 1 Al and 1 Ni"}}, "at_the_top": {"bonds_to_the_slab_Å": {"C1–Ni(s)": [1.9, 1.9], "C1–Al(s)": [2.35], "O3–Al(s)": [1.84]}, "own_bonds_Å": {"C1–H2": 1.1, "O3–H4": 0.98}, "bader_charge_e": -1.06, "bader_charges_e": {"C1": -0.51, "H2": 0.07, "O3": -1.17, "H4": 0.55}, "work_function_eV": {"clean": 4.89, "with_it": 4.6}, "d_band_centre_of_the_bonded_atoms_when_clean_eV": -1.53, "largest_move_of_a_slab_atom_Å": 0.23, "wavenumbers_cm-1": "267i 141 187 411 465 520 618 669 720 1035 3026 3614", "structure_Å": "C1 0.00 0.00 1.24; H2 -0.34 0.29 2.24; O3 1.45 -0.96 1.98; H4 1.05 -1.72 2.46; Al(s) 1.72 -1.21 0.18; Ni(s) -0.88 -1.04 -0.09; Ni(s) 0.69 1.15 -0.10"}}, "run_times": ["a search for a fragment's poses with the learned potential PET-MAD (68 atoms): 144 s on 16 vCPUs (AMD EPYC).", "a search for a step's saddles with the learned potential PET-MAD (68 atoms): 618 s on 16 vCPUs (AMD EPYC).", "rev-vdW-DF2 search for a saddle and its ends in our DFT code, with the learned potential PET-MAD choosing the steps, 2 runs (68 atoms): 181 to 575 s each on 16 vCPUs (AMD EPYC).", "rev-vdW-DF2 relaxation of a slab in our DFT code (64 atoms): 23 s on 16 vCPUs (AMD EPYC).", "rev-vdW-DF2 single point on a slab in our DFT code, with a search for lower electronic states, 3 runs (64 to 68 atoms): 11 to 221 s each on 16 vCPUs (AMD EPYC, Intel Xeon).", "r²SCAN+rVV10 single point on a slab in our DFT code, with a search for lower electronic states, 2 runs (64 to 68 atoms): 71 to 103 s each on 16 vCPUs (AMD EPYC).", "optB88-vdW single point on a slab in our DFT code, with a search for lower electronic states, 2 runs (64 to 68 atoms): 18 to 37 s each on 16 vCPUs (AMD EPYC).", "RPBE single point on a slab in our DFT code, with a search for lower electronic states, 2 runs (64 to 68 atoms): 17 to 35 s each on 16 vCPUs (AMD EPYC, Intel Xeon).", "searches for saddles and their ends with a learned potential, and not DFT (68 atoms): 17 s on one shared H100.", "rev-vdW-DF2 force constants of an adsorbate by finite differences in our DFT code (68 atoms): 312 s on 16 vCPUs (AMD EPYC)."]}